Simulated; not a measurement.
{"formula": "La4NS3Cl3", "space_group": "P6_3mc", "property": "vacancy", "of": {"defect": "La vacancy", "site": ["La", "6c", 0.2011, 0.7989, 0.4583], "charge": 0}, "method": {"name": "r²SCAN supercell, relaxed in a fixed cell", "program": "dft", "known_error": "In 25 pure metals the vacancy's energy was 0.3 eV from the measured one on average and up to 1.1 eV off, and five vacancies other than O's in compounds with a gap were 0.2 to 1.1 eV too low; no alloy or metallic compound was checked, and of magnetic compounds only two oxides, whose O vacancies were 0.3 and 0.9 eV too high."}, "notes": ["It is in a supercell of 66 atoms that repeats every 11.8 Å.", "In the compound the chemical potential of La is at most its element's, and wherever it is lower, the vacancy costs less by as much.", "Only the neutral defect was calculated, though in a crystal with a gap a charged one may cost less.", "An element's sites are numbered in the order in which the structure lists them.", "The remaining notes are on the crystal's structure and ground state.", "The gap in r²SCAN is typically 20 to 30% too narrow, by our tests."], "caution": "Some of these results are doubtful; see the notes after them.", "values": {"formation_energy_with_its_atom_put_in_its_element_eV": 7.89, "the_same_with_no_atom_moved_eV": 10.86, "element_as": "double hcp La (space group P6_3/mmc)", "change_of_net_moment_muB": 1.0}, "structure": {"cell": {"a": 9.456, "c": 7.032}, "sites": [["La", "2b", "1/3", "2/3", 0], ["La", "6c", 0.2011, 0.7989, 0.4583], ["N", "2b", "1/3", "2/3", 0.3443], ["S", "6c", 0.4685, 0.5315, 0.7392], ["Cl", "6c", 0.1312, 0.8688, 0.0673]], "relaxed_in": "r²SCAN", "starting_structure": "a calculated one from the Materials Project"}, "ground_state": {"method": "r²SCAN", "program": "dft", "energy_above_hull_meV_per_atom": 0, "magnetic_order": "none"}, "notes_on_the_results": {"notes": ["Of the sites that DFT relaxed, the cheapest is La2.", "Relaxing moves the nearest atom, N, by 1.28 Å outwards. The distances that shorten by 0.4 Å or more, to under 3.6 Å, are 1 N–S from 3.33 to 1.65 Å and 2 La–S from 3.66 to 3.20 Å.", "The crystal's gap in r²SCAN is 3.36 eV, and the vacancy leaves 1.0 empty states in it, about 0.4 eV above the valence band, and 2.0 empty states in it, about 3.0 eV above the valence band.", "Many real oxides, nitrides and halides trap a hole on one or two anions beside a cation's vacancy, and a functional without exact exchange tends to spread it. So such a vacancy's empty levels may lie much deeper in the gap, and nothing here shows that it is a shallow acceptor.", "One Cl lies 8.9 Å away, about as far as the supercell reaches, yet its bond to one La, which is 8.3 Å from the defect, goes from 3.34 to 3.23 Å. So the distortion may be that of the defect and its copies together, and a lone one's may differ. A learned potential (PET-OMat) gave DFT its first guess, and found no other low minimum by pushing the atoms around this vacancy. From the undistorted crystal, DFT reached the same energy. Eight further starting structures for DFT, on one of the sites, had a new bond between two of the vacancy's anions, or one anion moved into the empty site. Those gave no clearly lower form. Also relaxed: La2 from a starting structure with bonded anions, 0.10 eV higher (its largest move is S's 2.22 Å, its shortest new contact is N–S at 1.67 Å and its highest filled level lies about 0.6 eV above the valence band); La2 from a starting structure with bonded anions, 0.88 eV higher (its largest move is S's 1.73 Å, its shortest new contact is S–S at 2.09 Å and its highest filled level lies about 0.4 eV above the valence band); La2 from a starting structure with bonded anions, 2.26 eV higher (its largest move is Cl's 1.47 Å and its shortest new contact is Cl–S at 2.08 Å); La2 from a starting structure with an anion in the empty site, 2.37 eV higher. A further site was relaxed only with that potential, which puts La1 higher, though it can misrank them."]}, "run_times": {"this_property": ["The learned potential PET-OMat, relaxations of a supercell with a vacancy (65 atoms, 2 defect positions): 75 s on 16 vCPUs (AMD EPYC).", "r²SCAN relaxation in a fixed cell, 21 runs (4 k-points): from 34 s (65 atoms, 7 steps) to 2.0 min (65 atoms, spin-polarised, 12 steps) on 16 vCPUs (AMD EPYC), summing to 24 min.", "r²SCAN single point, 23 runs (65 atoms, spin-polarised): from 27 s (4 k-points) to 3.8 min (3×3×3 k-mesh) on 16 vCPUs (AMD EPYC), summing to 21 min.", "r²SCAN single point, 2 runs (22 atoms): 12 s (12 k-points) and 35 s (81 k-points) on 4 vCPUs (AMD EPYC).", "Together these used 12 vCPU-hours.", "Its runs, timed or not, include those on the perfect crystal, but not any shared ones behind its element's energy."]}}